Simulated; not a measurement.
{"material": "amorphous AlTaO₄ on InP", "family": "amorphous insulators on silicon, germanium and other cubic channels", "design": {"channel": "InP", "host": "Ta", "guest": "Al", "share": 0.5, "nitrogen": 0}, "what": "one periodic stack of amorphous AlTaO₄ and InP(001), with two interfaces", "formula": "Al25In48Ta25O112P40", "method": "A stack is periodic, with two abrupt interfaces on InP(001), and has no native oxide, interlayer, hydrogen or fixed charge. Both of the channel's faces end in In. The insulator has just enough extra anions to take the electrons of the faces' cut bonds. The insulator was melted and quenched between the faces by the learned potential PET-MAD, with every mass set to 25 u, under restraints that keep the channel whole, its back bonds free of anions, the anions apart and the film unpolarised. Then r²SCAN relaxed it for up to about eight steps at one k-point, with the channel's inner planes held, and lined up the two sides by the potentials at their atoms. The insulator's edges are medians over 6 cells of the glass alone, which PET-MAD quenched and r²SCAN relaxed. They are from PBE0 with 1/ε∞ of exact exchange, in one snapshot of PET-MAD's zero-point and 300 K vibrations. The channel's edges are HSE06's at r²SCAN's lattice, with the valence edge raised as spin–orbit coupling raises r²SCAN's. The code is our DFT code, but for the channel's lattice and spin–orbit shift and the glass's ε∞, which are VASP's.", "check_against_measurements": {"summary": "This method failed its check, against internal photoemission from one group on 12 channels and photoemission from seven groups on silicon. Between channels, a change in the insulator's conduction edge over the channel's valence edge was 0.68 eV off (root mean square), where 0.5 was allowed and predicting no change gives 0.70. A change of insulator was 0.69 eV off for electrons, against 0.64, and 0.87 for holes, against 0.92. Without silica, both were about twice as far off as predicting no change. Against internal photoemission, the conduction edges of insulators other than silica lay 0.5 eV too low on silicon, on average, and 0.5 eV too high on germanium. Barriers for holes were 0.7 eV too high on average, and Al₂O₃'s and HfO₂'s on silicon 0.9 to 2.3 eV too high. Nine of the alloy channels weren't compared, SiGe among them. The channel's gap, which the barrier for electrons subtracts, is unchecked, as are the density, the permittivity and the bonds.", "properties": {}}, "caveats": ["The potential feels no long-range field, and it sets where the ions near the interface end up, and so the interface's dipole. Melting eight pairs again in r²SCAN moved their mean barriers by up to 0.7 eV, and the standard errors leave that out.", "A stack has a gap if r²SCAN gives it over 0.3 eV at its one k-point. The others are averaged in, and the mean is unsound if they are the majority.", "By our own rule, a cell is partly crystallised if its cations' strongest Bragg peak is over half a perfect crystal's. Glassy ones have 0.15 to 0.4 of it, and some lie between.", "The hybrid's gaps of these glasses can miss those of real films by about 2 eV either way. Silica's is 9.9 eV against a measured 8.9 (Afanas'ev and Stesmans, 2000)."], "against_photoemission": "This very pair wasn't compared. In the check's Al₂O₃ on InP, the insulator's conduction edge over the channel's valence edge is within 0.1 eV of one group's measured value, and the barrier for holes is 1.08 eV above what follows from that group's gap of the insulator. This design may miss by another amount.", "this_stack": {"electron_barrier_ev": 2.6, "hole_barrier_ev": 2.432, "r2scan_gap_at_one_k_point_ev": 1.791}, "mean_of_all_stacks": {"electron_barrier_ev": 2.459, "hole_barrier_ev": 2.573, "percent_with_a_gap": 100.0}, "partly_crystallised": false, "strongest_bragg_peak_of_the_cations": 0.271, "mean_atom_of_the_channel_faces": {"bonds_to_insulator_anions": 2.438, "bonds_to_insulator_cations": 0.312, "bonds_along_the_face": 0.0, "share_with_under_four_bonds": 0.0}, "largest_force_left_ev_angstrom": 0.095, "quench_ps": 13.8, "structure_from_learned_potential": {"lattice_angstrom": [[11.81, 0.0, 0.0], [0.0, 11.81, 0.0], [0.0, 0.0, 32.885]], "sites_fractional": [["In", 0.0024, 0.9992, 0.4422], ["In", 0.2961, 0.2678, 0.4535], ["In", 0.0025, 0.4932, 0.4438], ["In", 0.2897, 0.7939, 0.4573], ["In", 0.5085, 0.0114, 0.4345], ["In", 0.7839, 0.2705, 0.4452], ["In", 0.5083, 0.5016, 0.4472], ["In", 0.759, 0.7618, 0.4406], ["P", 0.1472, 0.3791, 0.4042], ["P", 0.3751, 0.1386, 0.3978], ["P", 0.1397, 0.8747, 0.4044], ["P", 0.374, 0.6338, 0.4093], ["P", 0.6407, 0.385, 0.4031], ["P", 0.8866, 0.1337, 0.3998], ["P", 0.633, 0.8782, 0.3969], ["P", 0.8849, 0.6276, 0.4029], ["In", 0.0148, 0.2618, 0.3586], ["In", 0.2503, 0.0027, 0.3576], ["In", 0.011, 0.7577, 0.3589], ["In", 0.2564, 0.5102, 0.3593], ["In", 0.5111, 0.2605, 0.3578], ["In", 0.7594, 0.0098, 0.3569], ["In", 0.4977, 0.7475, 0.3592], ["In", 0.7577, 0.5075, 0.3571], ["P", 0.125, 0.125, 0.3142], ["P", 0.375, 0.375, 0.3142], ["P", 0.125, 0.625, 0.3142], ["P", 0.375, 0.875, 0.3142], ["P", 0.625, 0.125, 0.3142], ["P", 0.875, 0.375, 0.3142], ["P", 0.625, 0.625, 0.3142], ["P", 0.875, 0.875, 0.3142], ["In", 0.0, 0.0, 0.2693], ["In", 0.25, 0.25, 0.2693], ["In", 0.0, 0.5, 0.2693], ["In", 0.25, 0.75, 0.2693], ["In", 0.5, 0.0, 0.2693], ["In", 0.75, 0.25, 0.2693], ["In", 0.5, 0.5, 0.2693], ["In", 0.75, 0.75, 0.2693], ["P", 0.125, 0.375, 0.2245], ["P", 0.375, 0.125, 0.2245], ["P", 0.125, 0.875, 0.2245], ["P", 0.375, 0.625, 0.2245], ["P", 0.625, 0.375, 0.2245], ["P", 0.875, 0.125, 0.2245], ["P", 0.625, 0.875, 0.2245], ["P", 0.875, 0.625, 0.2245], ["In", 0.0, 0.25, 0.1796], ["In", 0.25, 0.0, 0.1796], ["In", 0.0, 0.75, 0.1796], ["In", 0.25, 0.5, 0.1796], ["In", 0.5, 0.25, 0.1796], ["In", 0.75, 0.0, 0.1796], ["In", 0.5, 0.75, 0.1796], ["In", 0.75, 0.5, 0.1796], ["P", 0.125, 0.125, 0.1347], ["P", 0.375, 0.375, 0.1347], ["P", 0.125, 0.625, 0.1347], ["P", 0.375, 0.875, 0.1347], ["P", 0.625, 0.125, 0.1347], ["P", 0.875, 0.375, 0.1347], ["P", 0.625, 0.625, 0.1347], ["P", 0.875, 0.875, 0.1347], ["In", 0.9959, 0.0061, 0.0931], ["In", 0.248, 0.256, 0.0878], ["In", 0.0054, 0.4958, 0.0915], ["In", 0.2564, 0.7448, 0.09], ["In", 0.4957, 0.0061, 0.0901], ["In", 0.7415, 0.2555, 0.0881], ["In", 0.5008, 0.4979, 0.0871], ["In", 0.7531, 0.7449, 0.0901], ["P", 0.1265, 0.3868, 0.0412], ["P", 0.3883, 0.1454, 0.0435], ["P", 0.1293, 0.8846, 0.0541], ["P", 0.3759, 0.621, 0.0413], ["P", 0.6228, 0.3788, 0.0378], ["P", 0.8739, 0.128, 0.0473], ["P", 0.6205, 0.8727, 0.0481], ["P", 0.8874, 0.6216, 0.0476], ["In", 0.9834, 0.2684, 0.0024], ["In", 0.2619, 0.0051, 0.0105], ["In", 0.0153, 0.7564, 0.0075], ["In", 0.2397, 0.5199, 0.9902], ["In", 0.5111, 0.2523, 0.9836], ["In", 0.7721, 0.9749, 0.0084], ["In", 0.4881, 0.7672, 0.0003], ["In", 0.7705, 0.4977, 1.0], ["O", 0.7755, 0.9509, 0.5475], ["O", 0.0101, 0.8491, 0.8295], ["O", 0.4259, 0.9082, 0.4746], ["Al", 0.562, 0.6197, 0.7336], ["Ta", 0.3886, 0.551, 0.5826], ["Ta", 0.1247, 0.8162, 0.7892], ["O", 0.8975, 0.5464, 0.7492], ["O", 0.264, 0.788, 0.8216], ["O", 0.8679, 0.897, 0.4608], ["O", 0.5024, 0.4192, 0.5722], ["Ta", 0.9344, 0.0926, 0.7162], ["Ta", 0.0426, 0.7335, 0.6911], ["O", 0.6019, 0.125, 0.5434], ["Al", 0.137, 0.8459, 0.5249], ["O", 0.0537, 0.6446, 0.5741], ["O", 0.6049, 0.8141, 0.5555], ["O", 0.341, 0.6914, 0.9298], ["O", 0.7249, 0.2114, 0.67], ["O", 0.9268, 0.2443, 0.7236], ["O", 0.3702, 0.1071, 0.773], ["Al", 0.2798, 0.1142, 0.5994], ["O", 0.6041, 0.6428, 0.4688], ["O", 0.7208, 0.2914, 0.5912], ["Ta", 0.6719, 0.0598, 0.6663], ["Al", 0.1417, 0.3169, 0.7929], ["Al", 0.8231, 0.5805, 0.7045], ["O", 0.6517, 0.2593, 0.8357], ["O", 0.0288, 0.8182, 0.7382], ["Al", 0.2568, 0.8293, 0.6203], ["O", 0.6663, 0.1625, 0.9709], ["O", 0.5697, 0.9456, 0.705], ["O", 0.3259, 0.6879, 0.6116], ["Ta", 0.9912, 0.07, 0.8246], ["O", 0.0332, 0.062, 0.4967], ["Al", 0.3804, 0.4567, 0.8222], ["O", 0.7131, 0.4866, 0.622], ["Ta", 0.0856, 0.4791, 0.8841], ["O", 0.3881, 0.8249, 0.6662], ["O", 0.2286, 0.9285, 0.4967], ["O", 0.0904, 0.0469, 0.7125], ["O", 0.5589, 0.9572, 0.6258], ["O", 0.1844, 0.4466, 0.9312], ["O", 0.9897, 0.8386, 0.5339], ["Al", 0.3563, 0.256, 0.7558], ["Al", 0.351, 0.0037, 0.5147], ["O", 0.3547, 0.2954, 0.7021], ["O", 0.2461, 0.0933, 0.5477], ["O", 0.7017, 0.9328, 0.948], ["O", 0.2237, 0.0004, 0.9422], ["O", 0.4535, 0.9737, 0.553], ["Al", 0.8646, 0.9732, 0.5922], ["Al", 0.0403, 0.3451, 0.5095], ["O", 0.8684, 0.373, 0.9712], ["O", 0.1603, 0.1759, 0.6217], ["O", 0.3811, 0.5893, 0.7977], ["Ta", 0.3586, 0.0588, 0.9103], ["Al", 0.4579, 0.7644, 0.9081], ["O", 0.921, 0.3504, 0.4745], ["O", 0.103, 0.6587, 0.789], ["Ta", 0.2316, 0.8056, 0.9419], ["O", 0.4695, 0.5972, 0.6926], ["O", 0.274, 0.2082, 0.9063], ["O", 0.8878, 0.032, 0.9511], ["O", 0.32, 0.0441, 0.7007], ["O", 0.6539, 0.3452, 0.5128], ["O", 0.52, 0.1277, 0.6698], ["Ta", 0.7375, 0.0918, 0.9279], ["Ta", 0.0083, 0.1877, 0.6116], ["O", 0.0799, 0.1584, 0.9677], ["Al", 0.1185, 0.1457, 0.5254], ["O", 0.8372, 0.0832, 0.837], ["O", 0.1973, 0.2103, 0.7569], ["O", 0.7051, 0.409, 0.9034], ["O", 0.8287, 0.209, 0.9093], ["O", 0.7094, 0.5597, 0.5459], ["O", 0.4613, 0.9021, 0.8002], ["O", 0.4748, 0.6205, 0.5379], ["O", 0.5942, 0.5076, 0.7643], ["O", 0.1686, 0.8479, 0.5769], ["O", 0.5233, 0.7449, 0.7599], ["Ta", 0.3322, 0.3524, 0.9163], ["Al", 0.4559, 0.0493, 0.8102], ["O", 0.4512, 0.1039, 0.9502], ["Al", 0.0052, 0.7702, 0.8755], ["O", 0.0464, 0.4045, 0.7626], ["Ta", 0.4096, 0.7401, 0.8103], ["O", 0.3145, 0.9785, 0.6214], ["O", 0.607, 0.0496, 0.7959], ["O", 0.045, 0.2123, 0.817], ["O", 0.1598, 0.2618, 0.4919], ["Al", 0.5971, 0.5371, 0.6576], ["O", 0.0698, 0.4912, 0.5037], ["O", 0.1358, 0.7916, 0.6498], ["O", 0.3334, 0.4533, 0.8728], ["O", 0.6464, 0.0711, 0.8827], ["O", 0.155, 0.6817, 0.9739], ["O", 0.6783, 0.6104, 0.6972], ["O", 0.1367, 0.8121, 0.8972], ["O", 0.106, 0.6034, 0.7106], ["Al", 0.0272, 0.7831, 0.5877], ["Ta", 0.7771, 0.345, 0.6457], ["O", 0.5738, 0.7549, 0.9418], ["O", 0.7411, 0.036, 0.6146], ["O", 0.0684, 0.8851, 0.9656], ["O", 0.8271, 0.4317, 0.6918], ["O", 0.3784, 0.8933, 0.9067], ["O", 0.4901, 0.3123, 0.9116], ["O", 0.5124, 0.2793, 0.7601], ["O", 0.9212, 0.8533, 0.613], ["Al", 0.6952, 0.1158, 0.8349], ["O", 0.1305, 0.4143, 0.8369], ["Al", 0.4271, 0.6872, 0.6536], ["O", 0.9473, 0.1069, 0.6549], ["O", 0.0369, 0.6243, 0.8748], ["O", 0.5266, 0.4232, 0.8343], ["Ta", 0.2149, 0.0452, 0.7486], ["O", 0.0407, 0.0417, 0.8824], ["O", 0.1781, 0.7127, 0.5021], ["O", 0.4465, 0.349, 0.4756], ["O", 0.5686, 0.3855, 0.6622], ["O", 0.0404, 0.2598, 0.5532], ["O", 0.7855, 0.0196, 0.7034], ["O", 0.7571, 0.6216, 0.956], ["O", 0.357, 0.4468, 0.6287], ["O", 0.2379, 0.8817, 0.7505], ["O", 0.9232, 0.3239, 0.6258], ["O", 0.8698, 0.7836, 0.9015], ["Al", 0.047, 0.5536, 0.758], ["Ta", 0.5976, 0.9029, 0.7614], ["Ta", 0.4232, 0.3176, 0.6534], ["Ta", 0.4255, 0.9861, 0.6671], ["O", 0.8461, 0.8148, 0.9882], ["Ta", 0.044, 0.0277, 0.9387], ["O", 0.7306, 0.8471, 0.7691], ["O", 0.4869, 0.7244, 0.8583], ["O", 0.6262, 0.1552, 0.4589], ["Ta", 0.5485, 0.219, 0.5019], ["Al", 0.8327, 0.3541, 0.9182], ["O", 0.7694, 0.3472, 0.7698], ["O", 0.3645, 0.3813, 0.9725], ["Al", 0.5969, 0.3514, 0.876], ["Ta", 0.6233, 0.6788, 0.5251], ["O", 0.4078, 0.1369, 0.4934], ["O", 0.9687, 0.0701, 0.5768], ["Ta", 0.604, 0.9709, 0.5701], ["O", 0.2621, 0.5285, 0.5519], ["O", 0.3874, 0.2081, 0.6134], ["O", 0.7658, 0.75, 0.5043], ["Ta", 0.6561, 0.4171, 0.5665], ["O", 0.1342, 0.0022, 0.7984], ["O", 0.3047, 0.3576, 0.7923], ["O", 0.932, 0.0407, 0.7697], ["O", 0.4171, 0.0857, 0.8584], ["Al", 0.8565, 0.8682, 0.5133], ["Ta", 0.619, 0.3643, 0.7861], ["O", 0.9015, 0.6782, 0.6765], ["Al", 0.8966, 0.3825, 0.7442], ["O", 0.9543, 0.4069, 0.8948], ["Ta", 0.7592, 0.7732, 0.942], ["Al", 0.1358, 0.5965, 0.5347], ["O", 0.3375, 0.8571, 0.9884], ["O", 0.5253, 0.6189, 0.62]]}, "structure_after_r2scan": {"lattice_angstrom": [[11.81, 0.0, 0.0], [0.0, 11.81, 0.0], [0.0, 0.0, 32.885]], "sites_fractional": [["In", 0.9904, 0.9823, 0.4433], ["In", 0.2828, 0.2519, 0.4536], ["In", 0.9951, 0.4807, 0.4471], ["In", 0.2799, 0.7714, 0.4606], ["In", 0.505, 0.0016, 0.4349], ["In", 0.7685, 0.261, 0.447], ["In", 0.4961, 0.4862, 0.4497], ["In", 0.7434, 0.7494, 0.4407], ["P", 0.1414, 0.373, 0.4056], ["P", 0.3717, 0.1302, 0.3982], ["P", 0.1369, 0.8663, 0.4059], ["P", 0.3689, 0.6241, 0.4101], ["P", 0.6339, 0.3793, 0.404], ["P", 0.883, 0.1282, 0.4028], ["P", 0.628, 0.8714, 0.3956], ["P", 0.8809, 0.6195, 0.4056], ["In", 0.0097, 0.2561, 0.3594], ["In", 0.2448, 0.9964, 0.3581], ["In", 0.0061, 0.7521, 0.3598], ["In", 0.2506, 0.5045, 0.3597], ["In", 0.5058, 0.2552, 0.3582], ["In", 0.7568, 0.0059, 0.3574], ["In", 0.4908, 0.7411, 0.3592], ["In", 0.7534, 0.5029, 0.3579], ["P", 0.125, 0.125, 0.3142], ["P", 0.375, 0.375, 0.3142], ["P", 0.125, 0.625, 0.3142], ["P", 0.375, 0.875, 0.3142], ["P", 0.625, 0.125, 0.3142], ["P", 0.875, 0.375, 0.3142], ["P", 0.625, 0.625, 0.3142], ["P", 0.875, 0.875, 0.3142], ["In", 0.0, 0.0, 0.2693], ["In", 0.25, 0.25, 0.2693], ["In", 0.0, 0.5, 0.2693], ["In", 0.25, 0.75, 0.2693], ["In", 0.5, 0.0, 0.2693], ["In", 0.75, 0.25, 0.2693], ["In", 0.5, 0.5, 0.2693], ["In", 0.75, 0.75, 0.2693], ["P", 0.125, 0.375, 0.2245], ["P", 0.375, 0.125, 0.2245], ["P", 0.125, 0.875, 0.2245], ["P", 0.375, 0.625, 0.2245], ["P", 0.625, 0.375, 0.2245], ["P", 0.875, 0.125, 0.2245], ["P", 0.625, 0.875, 0.2245], ["P", 0.875, 0.625, 0.2245], ["In", 0.0, 0.25, 0.1796], ["In", 0.25, 0.0, 0.1796], ["In", 0.0, 0.75, 0.1796], ["In", 0.25, 0.5, 0.1796], ["In", 0.5, 0.25, 0.1796], ["In", 0.75, 0.0, 0.1796], ["In", 0.5, 0.75, 0.1796], ["In", 0.75, 0.5, 0.1796], ["P", 0.125, 0.125, 0.1347], ["P", 0.375, 0.375, 0.1347], ["P", 0.125, 0.625, 0.1347], ["P", 0.375, 0.875, 0.1347], ["P", 0.625, 0.125, 0.1347], ["P", 0.875, 0.375, 0.1347], ["P", 0.625, 0.625, 0.1347], ["P", 0.875, 0.875, 0.1347], ["In", 0.9928, 0.0087, 0.0935], ["In", 0.2461, 0.2572, 0.0875], ["In", 0.0045, 0.4954, 0.0914], ["In", 0.2542, 0.7464, 0.0898], ["In", 0.4926, 0.0084, 0.0899], ["In", 0.738, 0.2574, 0.0882], ["In", 0.4989, 0.4981, 0.0871], ["In", 0.7498, 0.7465, 0.0903], ["P", 0.1229, 0.3853, 0.0409], ["P", 0.3804, 0.1425, 0.0424], ["P", 0.1193, 0.881, 0.0547], ["P", 0.37, 0.6182, 0.0421], ["P", 0.6119, 0.3717, 0.0377], ["P", 0.8671, 0.1264, 0.0482], ["P", 0.6127, 0.8704, 0.0487], ["P", 0.8774, 0.6153, 0.0486], ["In", 0.9775, 0.2649, 0.0038], ["In", 0.2497, 0.0017, 0.011], ["In", 0.0027, 0.7498, 0.009], ["In", 0.2332, 0.5204, 0.9897], ["In", 0.4991, 0.2433, 0.9822], ["In", 0.7654, 0.9708, 0.0096], ["In", 0.4772, 0.7662, 0.0011], ["In", 0.7594, 0.4905, 0.0013], ["O", 0.7562, 0.9447, 0.5483], ["O", 0.9953, 0.8397, 0.8313], ["O", 0.4238, 0.8978, 0.4742], ["Al", 0.5444, 0.6015, 0.7374], ["Ta", 0.373, 0.5289, 0.5887], ["Ta", 0.1098, 0.8026, 0.7906], ["O", 0.879, 0.531, 0.7517], ["O", 0.2493, 0.7722, 0.8233], ["O", 0.847, 0.894, 0.461], ["O", 0.4915, 0.4007, 0.5749], ["Ta", 0.919, 0.0792, 0.7177], ["Ta", 0.0232, 0.7193, 0.6934], ["O", 0.5872, 0.1182, 0.5467], ["Al", 0.1044, 0.8453, 0.5218], ["O", 0.0256, 0.6141, 0.5734], ["O", 0.5931, 0.801, 0.5627], ["O", 0.3278, 0.6796, 0.9339], ["O", 0.7175, 0.2018, 0.6672], ["O", 0.9146, 0.2307, 0.7242], ["O", 0.3559, 0.0919, 0.7742], ["Al", 0.2662, 0.0785, 0.601], ["O", 0.5824, 0.6276, 0.4728], ["O", 0.7259, 0.288, 0.5886], ["Ta", 0.6531, 0.0534, 0.6694], ["Al", 0.1247, 0.3022, 0.7952], ["Al", 0.8053, 0.5651, 0.7067], ["O", 0.6412, 0.2473, 0.8387], ["O", 0.011, 0.8041, 0.7407], ["Al", 0.2205, 0.804, 0.6167], ["O", 0.6538, 0.1532, 0.9719], ["O", 0.5577, 0.9418, 0.7076], ["O", 0.3072, 0.6746, 0.6183], ["Ta", 0.9775, 0.0531, 0.8263], ["O", 0.0484, 0.994, 0.5029], ["Al", 0.367, 0.4435, 0.8237], ["O", 0.693, 0.47, 0.6253], ["Ta", 0.0647, 0.4679, 0.8852], ["O", 0.3992, 0.8089, 0.6774], ["O", 0.2371, 0.8911, 0.5039], ["O", 0.0752, 0.0315, 0.7144], ["O", 0.5356, 0.9639, 0.6279], ["O", 0.1647, 0.4358, 0.9315], ["O", 0.9565, 0.8081, 0.5312], ["Al", 0.3391, 0.2414, 0.759], ["Al", 0.348, 0.9846, 0.5148], ["O", 0.3361, 0.2785, 0.7055], ["O", 0.2379, 0.0699, 0.5489], ["O", 0.6874, 0.9247, 0.95], ["O", 0.2096, 0.9898, 0.9429], ["O", 0.4441, 0.9595, 0.5546], ["Al", 0.8451, 0.9515, 0.5944], ["Al", 0.031, 0.3169, 0.509], ["O", 0.8569, 0.3641, 0.9732], ["O", 0.1455, 0.1405, 0.6224], ["O", 0.3691, 0.575, 0.7986], ["Ta", 0.3438, 0.0479, 0.9109], ["Al", 0.4417, 0.751, 0.9096], ["O", 0.9091, 0.3353, 0.4764], ["O", 0.0855, 0.6448, 0.7917], ["Ta", 0.2179, 0.799, 0.9431], ["O", 0.4487, 0.576, 0.6979], ["O", 0.2595, 0.1962, 0.909], ["O", 0.8747, 0.0228, 0.9546], ["O", 0.3037, 0.0306, 0.7007], ["O", 0.6374, 0.3388, 0.5133], ["O", 0.5083, 0.1279, 0.6765], ["Ta", 0.7238, 0.0806, 0.9292], ["Ta", 0.9954, 0.1616, 0.6121], ["O", 0.0711, 0.146, 0.9716], ["Al", 0.11, 0.1135, 0.526], ["O", 0.823, 0.0654, 0.8394], ["O", 0.1816, 0.1953, 0.7595], ["O", 0.6855, 0.3927, 0.9085], ["O", 0.8188, 0.1964, 0.9114], ["O", 0.6957, 0.5548, 0.5492], ["O", 0.4494, 0.8883, 0.8025], ["O", 0.4601, 0.6052, 0.544], ["O", 0.5841, 0.4951, 0.7696], ["O", 0.1292, 0.8239, 0.5756], ["O", 0.5121, 0.7317, 0.762], ["Ta", 0.3131, 0.3436, 0.9177], ["Al", 0.4427, 0.0357, 0.8112], ["O", 0.4374, 0.0872, 0.9512], ["Al", 0.9893, 0.7596, 0.8769], ["O", 0.0298, 0.3904, 0.765], ["Ta", 0.3953, 0.7269, 0.8114], ["O", 0.2954, 0.9395, 0.623], ["O", 0.5934, 0.0372, 0.7978], ["O", 0.0311, 0.1958, 0.8195], ["O", 0.1362, 0.2198, 0.4874], ["Al", 0.5763, 0.5134, 0.662], ["O", 0.0707, 0.4615, 0.5053], ["O", 0.123, 0.7786, 0.6552], ["O", 0.3205, 0.4437, 0.8745], ["O", 0.6316, 0.0602, 0.8843], ["O", 0.1423, 0.6751, 0.976], ["O", 0.6591, 0.5884, 0.7005], ["O", 0.1216, 0.7982, 0.899], ["O", 0.0859, 0.5894, 0.7132], ["Al", 0.9892, 0.7525, 0.5814], ["Ta", 0.7758, 0.3329, 0.6446], ["O", 0.5598, 0.7486, 0.9427], ["O", 0.7248, 0.0127, 0.6182], ["O", 0.0552, 0.8766, 0.9668], ["O", 0.8191, 0.4182, 0.6922], ["O", 0.3598, 0.879, 0.9082], ["O", 0.4733, 0.2986, 0.9148], ["O", 0.4947, 0.2675, 0.764], ["O", 0.8953, 0.8249, 0.6116], ["Al", 0.6822, 0.1024, 0.8364], ["O", 0.1134, 0.3993, 0.8392], ["Al", 0.4076, 0.6705, 0.6598], ["O", 0.9322, 0.0844, 0.6559], ["O", 0.0169, 0.6137, 0.8762], ["O", 0.5109, 0.4064, 0.8372], ["Ta", 0.2014, 0.0306, 0.7492], ["O", 0.0262, 0.0306, 0.8845], ["O", 0.1446, 0.6974, 0.5005], ["O", 0.4292, 0.3367, 0.478], ["O", 0.5477, 0.365, 0.6668], ["O", 0.0312, 0.2274, 0.5519], ["O", 0.7657, 0.0157, 0.7073], ["O", 0.743, 0.6145, 0.9578], ["O", 0.3432, 0.4132, 0.6294], ["O", 0.2234, 0.866, 0.7522], ["O", 0.9233, 0.3053, 0.6269], ["O", 0.8559, 0.7775, 0.9032], ["Al", 0.0286, 0.5399, 0.7606], ["Ta", 0.5853, 0.8898, 0.7632], ["Ta", 0.4121, 0.2826, 0.658], ["Ta", 0.4094, 0.9634, 0.6687], ["O", 0.8316, 0.8059, 0.99], ["Ta", 0.0302, 0.0197, 0.9408], ["O", 0.7187, 0.8371, 0.772], ["O", 0.4698, 0.7096, 0.8599], ["O", 0.6162, 0.146, 0.4617], ["Ta", 0.534, 0.2088, 0.5041], ["Al", 0.8162, 0.3409, 0.921], ["O", 0.7546, 0.3286, 0.7704], ["O", 0.3486, 0.3805, 0.9727], ["Al", 0.5805, 0.3367, 0.879], ["Ta", 0.6019, 0.6694, 0.5287], ["O", 0.3962, 0.1236, 0.495], ["O", 0.949, 0.0454, 0.5778], ["Ta", 0.592, 0.962, 0.5726], ["O", 0.2464, 0.5238, 0.5567], ["O", 0.372, 0.1668, 0.6192], ["O", 0.7341, 0.7492, 0.5035], ["Ta", 0.6446, 0.4096, 0.5673], ["O", 0.1206, 0.9873, 0.7996], ["O", 0.2883, 0.3432, 0.7954], ["O", 0.9176, 0.0283, 0.7712], ["O", 0.4031, 0.0736, 0.8592], ["Al", 0.8298, 0.8605, 0.5126], ["Ta", 0.6058, 0.3488, 0.7888], ["O", 0.8799, 0.6668, 0.6796], ["Al", 0.8816, 0.368, 0.7451], ["O", 0.9336, 0.3965, 0.8961], ["Ta", 0.7452, 0.7656, 0.9435], ["Al", 0.119, 0.5804, 0.5351], ["O", 0.3231, 0.851, 0.9906], ["O", 0.5011, 0.5968, 0.6256]]}, "definitions": "The barrier for holes is the channel's valence edge less the insulator's, and that for electrons is the insulator's conduction edge less the channel's. By our own rule, the glass's valence edge passes over one filled level for every 20 anions, which in oxides usually puts it 0.2 to 0.7 eV under the highest, and with nitrogen can put it further. Its conduction edge passes over up to as many empty levels that are spread over fewer than ten atoms.", "run_times": ["r²SCAN and HSE06 on the channel's crystal in our DFT code (8 atoms): 28 s on 16 vCPUs (AMD EPYC).", "melt, quench and vibrations of the glass with PET-MAD, 6 runs (108 atoms): 1,697 to 1,790 s each on 4 vCPUs (AMD EPYC).", "r²SCAN relaxation of the glass in our DFT code, 6 runs (108 atoms): 125 to 575 s each on 16 vCPUs (AMD EPYC).", "levels of the glass in our DFT code, once with HSE06 and twice with dielectric-dependent PBE0, 6 runs (108 atoms): 189 to 618 s each on 16 vCPUs (AMD EPYC, Intel Xeon).", "melt and quench of the insulator on the channel with PET-MAD, 10 runs (250 atoms): 1,145 to 1,664 s each on 16 vCPUs (AMD EPYC).", "r²SCAN relaxation of the stack in our DFT code, 10 runs (250 atoms): 210 to 561 s each on 16 vCPUs (AMD EPYC, Intel Xeon)."]}